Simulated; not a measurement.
{"formula": "MnSn5Se6", "space_group": "C2/m", "property": "surface energy and band edges", "of": {"face": "(0 0 1)", "termination": "half a plane of Sn, with Se at 1.73 Å beneath it as cut"}, "method": {"name": "r²SCAN+rVV10 on a slab, with HSE06 for the band edges that are marked so", "program": "dft", "known_error": "Magnets with a gap are untested, and on ten faces of other crystals ionisation energies were on average 0.8 eV too low in r²SCAN and 0.4 eV off in HSE06, and up to 1.7 and 1.1 too low."}, "notes": ["The slab was started in the crystal's magnetic order, and no other was tried at the face.", "The moments are sizes, for each element's outermost atoms, however deep those lie. Each is within a sphere whose radius is about 0.4 of its atom's shortest bond, so a change in that bond at the face changes the value by that alone.", "The cut leaves half of one plane on each side, and a face that ends in a whole plane can have very different values.", "The cut breaks 19.9 Sn–Se (2.88 to 3.20 Å) bonds per nm², for the two new faces together.", "The slab's atoms weren't shaken in DFT, so any distortion that orders the orbitals at the face may have been missed. In our tests with a U on six faces whose ions have a choice of orbitals, shaking lowered two surface energies, by 12 and 23%.", "The slab is bare and stoichiometric. A learned potential (PET-OMat) chose its cut and starting positions, from which r²SCAN+rVV10 relaxed it, with its middle held. A reconstruction may have been missed.", "The values leave out spin–orbit coupling.", "The remaining notes are on the crystal's structure and ground state.", "r²SCAN+rVV10 can choose the wrong magnetic order, or give one to a crystal that really has none."], "caution": "The crystal's structure or ground state is in some doubt; see the notes after the results.", "values": {"surface_energy_J_per_m2": 0.38, "ionisation_energy_eV": 4.05, "electron_affinity_eV": 3.76, "ionisation_energy_hse06_eV": 4.07, "electron_affinity_hse06_eV": 3.67, "gap_at_face_eV": 0.28, "tensile_surface_stress_averaged_over_directions_N_per_m": 0.3, "outer_atoms_move_out_from_slab_middle_A": {"Sn": -0.29}, "moment_within_spheres_of_topmost_atoms_μB": {"Mn": 4.36}, "their_moment_within_spheres_in_the_crystal_μB": {"Mn": 4.42}}, "structure": {"cell": {"a": 7.26, "b": 12.461, "c": 7.258, "beta": 109.3}, "sites": [["Mn", "2a", 0, 0, 0], ["Sn", "2d", 0, 0.5, 0.5], ["Sn", "4g", 0, 0.3294, 0], ["Sn", "4h", 0, 0.1628, 0.5], ["Se", "4i", 0.2331, 0, 0.7523], ["Se", "8j", 0.2316, 0.1549, 0.2314]], "relaxed_in": "r²SCAN+rVV10", "starting_structure": "a calculated one from the Alexandria database", "slab": {"atoms": 96, "thickness_A": 27.4, "surface_cell": {"a": 7.21, "b": 12.55, "gamma": 90.5}}}, "ground_state": {"method": "r²SCAN+rVV10", "program": "dft", "energy_above_hull_meV_per_atom": 61, "magnetic_order": "antiferromagnetic"}, "notes_on_the_results": {"notes": ["The remaining notes are on the crystal's structure and ground state.", "Calculated moments can open a gap as narrow as this crystal's in one that is really a metal, as r²SCAN's do in TaSe₂, though a real gap may also be wider."]}, "run_times": {"this_property": ["The learned potential PET-OMat, first guess at the structure, which DFT may not use (24 atoms): 12 s on 4 vCPUs (AMD EPYC).", "The learned potential PET-OMat, screening and relaxations of candidate slabs, 5 runs: from 90 s (at most 96 atoms, 1 face) to 8.6 min (at most 96 atoms, 14 faces) on 16 vCPUs (AMD EPYC), summing to 18 min.", "r²SCAN+rVV10 relaxation in a fixed cell, 4 runs (spin-polarised, cell with vacuum): from 4.8 min (96 atoms, 4 k-points, 4 steps) to 11 min (96 atoms, 8 k-points, 6 steps) on 16 vCPUs (Intel Xeon), summing to 28 min.", "r²SCAN+rVV10 relaxation in a fixed cell, 2 runs (144 atoms, 4 k-points, spin-polarised, cell with vacuum): 5.5 min (6 steps) and 5.5 min (7 steps) on 32 vCPUs (Intel Xeon).", "r²SCAN+rVV10 single point, 10 runs (spin-polarised): from 31 s (24 atoms, 72 k-points) to 10 min (96 atoms, 12 k-points, cell with vacuum) on 16 vCPUs, summing to 37 min.", "r²SCAN+rVV10 single point with band energies, 5 runs (spin-polarised): from 9 s (24 atoms, 12 k-points, bands at 1 k-point) to 24 min (96 atoms, 12 k-points, bands at 17 k-points, cell with vacuum) on 16 vCPUs (Intel Xeon), summing to 57 min.", "HSE06 single point with band energies, 2 runs (24 atoms, 12 k-points, bands at 6 k-points, spin-polarised): 61 to 92 s each on 32 vCPUs (Intel Xeon).", "PBEsol+U single point, 2 runs (24 atoms, 4 k-points, spin-polarised): 13 to 17 s each on 4 vCPUs (AMD EPYC).", "PBEsol+U search for the lowest filling of the orbitals (24 atoms, 4 k-points, spin-polarised, light settings): 19 s on 4 vCPUs (AMD EPYC).", "HSE06 single point with band energies (24 atoms, 12 k-points, bands at 5 k-points, spin-polarised): 74 s on 32 vCPUs (AMD EPYC).", "HSE06 single point (48 atoms, 6 k-points, spin-polarised, cell with vacuum): 8.4 min on 16 vCPUs (AMD EPYC).", "Together these used 48 vCPU-hours.", "These runs were for 3 cuts of its faces together."]}}